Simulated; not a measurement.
{"material": "Hf0.5Zr0.5O2 with Tb on 18.8% of the cation sites and compensating vacancies on 4.69% of the O sites, stress-free", "wanted": "its permittivity, stiffness and piezoelectric constants", "series": ["Hf0.5Zr0.5O2 with 6 X on cation sites and 3 anion vacancies, in a cell of 32 formula units, stress-free: the element X changes", "Hf0.5Zr0.5O2 with 2n Tb on cation sites and n anion vacancies, in a cell of 32 formula units, stress-free: the number n changes", "Fluorite oxides with 6 Tb on cation sites and 3 anion vacancies, in a cell of 32 formula units, stress-free: the host changes"], "method": "Plane-wave PAW DFT in our DFT code, at 0 K, in a neutral periodic cell of 32 formula units, Hf13Zr13Tb6O61, with a smooth cutoff centred at 570 eV (510 in HSE06). Structures were searched with the learned potential PET-MAD, and relaxed on the forces of r²SCAN+rVV10. The cations are in one fixed quasi-random arrangement. Vacancies and guest anions are on the lowest sites that a search of each stress-free phase found. The search for the tetragonal phase leans against forms in which Hf and Zr lose their eighth bond, so such a form can lie lower. The cell's edges are relaxed and its angles held, but for the monoclinic one. The 4f shell of Tb is held in the core. Values in r²SCAN, PBEsol, LDA and HSE06 are each relaxed again in that functional, on its own lattice. Gaps are between the last filled and the first empty level on four k-points that include Γ, after a search for lower electronic states. Optical permittivities and Born charges are by perturbation theory, on k-points that our DFT code refines. The ions' harmonic response, the stiffness and the Berry phases are by finite differences on the k-point (¼, ¼, ¼), and in HSE06 on those four points.", "definitions": "Permittivities are relative and at fixed strain, stiffnesses are at fixed field, and piezoelectric constants are the proper ones. All are those of one domain, with no part from moving walls, hopping defects or a change of phase. Axes 1, 2 and 3 are x, y and z, which lie along or near each cell's a, b and c. In the polar phase a is the long axis, and c points along the polarisation as counted from the fluorite structure. The tetragonal phase has a cell like the fluorite's, and its fourfold axis is that of its largest shift, which is usually a. d33f is along c, with the plane across it clamped. A mean is a third of the trace. The effective polar frequency is that at which one vibration with all the Born charges' strength would give the ions' part of the permittivity. The shifts are means along axis 3, for a field or a strain along it, and linearity is tested only there. Coordinations are Hoppe's effective ones.", "known_errors": ["Mean errors of r²SCAN+rVV10 against measurements at room temperature, with marks that were set beforehand: monoclinic and polar fluorites' static permittivity, 17% on 4 values (mark 25%); bulk yttria-stabilised zirconia's static permittivity, 21% on 4 values (mark 20%) and 44% on 1 change with doping, which misses; doped tetragonal and cubic films' static permittivity, 41% on 6 values (mark 25%), which misses; yttria-stabilised zirconia's optical permittivity, 9% on 1 value (mark 10%).", "For HfO2 and its alloys alone, the sizes were off by these amounts: static permittivity −31 to +145% (8 values).", "For ZrO2 and its alloys alone, the sizes were off by these amounts: static permittivity −11 to +27% (6 values); optical permittivity +9% (1 value).", "Laboratories differ by up to about half on these permittivities. Stiffnesses, piezoelectric constants, strained films and uncompensated vacancies weren't checked against measurements.", "Against denser k-meshes, in one or two doped cells, the semilocal permittivities, stiffnesses and e33 moved by 0.2% at most, and the shears' e by under 2%, but the one k-point splits tetragonal HfO2's two equal principal values by up to 6%.", "In 16 polar cells VASP, along our DFT code's patterns of shifts, differed on average by 2.9% in the ions' part of ε33, 3.7% in e33 and 0.6% in C33.", "In 3 doped hafnias, the standard deviation between two or three quasi-random arrangements was 0 to 2% in the monoclinic phase's mean static permittivity, 1 to 5% in the polar one's, 18 to 39% in the tetragonal one's and 7 to 43% in e33.", "In 5 doped zirconias, the standard deviation between two or three quasi-random arrangements was 0 to 1% in the monoclinic phase's mean static permittivity, 1 to 10% in the polar one's, 2 to 7% in the tetragonal one's and 3 to 32% in e33."], "doubts": ["Some of these results are doubtful; see the notes after them."], "phases": {"polar orthorhombic (Pca2₁)": {"mean_static_permittivity": {"r²SCAN+rVV10": 26.3, "r²SCAN": 25.4, "PBEsol": 27.2, "HSE06": 24.3}, "static_permittivity_11_22_33": {"r²SCAN+rVV10": [21.6, 24.6, 32.8], "r²SCAN": [21.7, 24.8, 29.8], "PBEsol": [22.9, 26.1, 32.4], "HSE06": [20.9, 23.7, 28.2]}, "mean_optical_permittivity": {"r²SCAN+rVV10": 4.69, "r²SCAN": 4.67, "PBEsol": 5.09, "HSE06": 4.37}, "e33_C_per_m2": {"r²SCAN+rVV10": -0.28, "r²SCAN": -0.37, "PBEsol": -0.31, "HSE06": -0.32}, "e31_C_per_m2": {"r²SCAN+rVV10": 0.76, "r²SCAN": 0.06, "PBEsol": 0.56, "HSE06": -0.08}, "e32_C_per_m2": {"r²SCAN+rVV10": -0.33, "r²SCAN": -0.46, "PBEsol": -0.32, "HSE06": -0.42}, "e15_C_per_m2": {"r²SCAN+rVV10": 0.14, "r²SCAN": 0.06, "PBEsol": 0.11, "HSE06": 0.01}, "e24_C_per_m2": {"r²SCAN+rVV10": 0.54, "r²SCAN": 0.55, "PBEsol": 0.51, "HSE06": 0.53}, "d33_pm_per_V": {"r²SCAN+rVV10": -0.9, "r²SCAN": -0.7, "PBEsol": -1.0, "HSE06": -0.5}, "d31_pm_per_V": {"r²SCAN+rVV10": 4.7, "r²SCAN": 1.6, "PBEsol": 3.8, "HSE06": 0.7}, "d32_pm_per_V": {"r²SCAN+rVV10": -2.2, "r²SCAN": -1.5, "PBEsol": -1.9, "HSE06": -1.1}, "d15_pm_per_V": {"r²SCAN+rVV10": 2.4, "r²SCAN": 0.9, "PBEsol": 2.0, "HSE06": 0.1}, "d24_pm_per_V": {"r²SCAN+rVV10": 11.5, "r²SCAN": 10.4, "PBEsol": 10.9, "HSE06": 9.2}, "d33f_pm_per_V": {"r²SCAN+rVV10": -0.52, "r²SCAN": -0.87, "PBEsol": -0.65, "HSE06": -0.75}, "C11_C22_C33_GPa": {"r²SCAN+rVV10": [314, 379, 364], "r²SCAN": [314, 371, 364], "PBEsol": [304, 364, 351], "HSE06": [313, 375, 369]}, "C23_C13_C12_GPa": {"r²SCAN+rVV10": [134, 103, 135], "r²SCAN": [130, 103, 130], "PBEsol": [131, 102, 132], "HSE06": [129, 99, 126]}, "C44_C55_C66_GPa": {"r²SCAN+rVV10": [54, 66, 79], "r²SCAN": [57, 64, 78], "PBEsol": [50, 63, 75], "HSE06": [61, 64, 78]}, "Hill_bulk_and_shear_moduli_GPa": {"r²SCAN+rVV10": [196, 80], "r²SCAN": [195, 81], "PBEsol": [190, 76], "HSE06": [193, 83]}, "gap_eV": {"r²SCAN+rVV10": 4.22, "r²SCAN": 4.26, "PBEsol": 3.75, "HSE06": 5.36}, "lattice_constants_A": {"r²SCAN+rVV10": [5.246, 5.136, 5.144], "r²SCAN": [5.265, 5.147, 5.159], "PBEsol": [5.237, 5.127, 5.136], "HSE06": [5.26, 5.141, 5.154]}, "no_value": {"LDA": "It distorted past our own limits for counting it as that phase, or changed its variant. It ended 0.32 Å rms from the pure polar phase, with 5 atoms over 0.7 Å from its sites, and 34% of the way to the antipolar phase."}, "what_explains_them_in_r²SCAN+rVV10": {"volume_per_cation_site_A3": 34.65, "density_g_per_cm3": 8.141, "by_element": {"Tb": {"coordination": 6.7, "bond_A": 2.303, "bader_charge_e": 2.2, "mean_born_charge_e": 4.0, "shift_against_O_pm_per_MV_per_cm": 1.66, "shift_against_O_pm_per_percent_of_strain": -0.68}, "Hf": {"coordination": 6.5, "bond_A": 2.124, "bader_charge_e": 2.72, "mean_born_charge_e": 5.15, "shift_against_O_pm_per_MV_per_cm": 1.25, "shift_against_O_pm_per_percent_of_strain": -0.38}, "Zr": {"coordination": 6.3, "bond_A": 2.136, "bader_charge_e": 2.68, "mean_born_charge_e": 5.24, "shift_against_O_pm_per_MV_per_cm": 1.36, "shift_against_O_pm_per_percent_of_strain": -0.23}, "O": {"coordination": 3.3, "bond_A": 2.151, "bader_charge_e": -1.37, "mean_born_charge_e": -2.61}}, "largest_shear_stress_that_the_held_shape_leaves_GPa": 0.9, "anions'_mean_polar_shift_A": 0.185, "vacancies'_and_guest_anions'_sites": [{"what": "anion vacancy", "bonded_sites": ["Hf", "Hf", "Tb"], "nearest_dopant_A": 2.2, "nearest_vacancy_A": 3.0}, {"what": "anion vacancy", "bonded_sites": ["Zr", "Zr", "Zr"], "nearest_dopant_A": 3.5, "nearest_vacancy_A": 3.0}, {"what": "anion vacancy", "bonded_sites": ["Tb", "Tb", "Zr"], "nearest_dopant_A": 2.1, "nearest_vacancy_A": 3.0}], "effective_polar_frequency_per_cm": 266, "ions'_part_of_the_permittivity_33": {"linear": 28.1, "between fields of ±1 MV/cm": 29.4}, "with_the_ions_clamped": {"e33_C_per_m2": 0.41, "C33_GPa": 420}, "ions'_part_of_e33_C_per_m2": {"linear": -0.69, "between strains of ±0.5%": -0.69}}}, "tetragonal (P4₂/nmc)": {"mean_static_permittivity": {"r²SCAN+rVV10": 29.6, "r²SCAN": 31.1, "PBEsol": 31.1, "LDA": 28.6, "HSE06": 29.0}, "static_permittivity's_principal_values": {"r²SCAN+rVV10": [26.4, 28.2, 34.3], "r²SCAN": [27.5, 29.1, 36.8], "PBEsol": [28.0, 28.9, 36.2], "LDA": [26.1, 27.7, 32.0], "HSE06": [25.9, 27.6, 33.5]}, "mean_optical_permittivity": {"r²SCAN+rVV10": 4.76, "r²SCAN": 4.73, "PBEsol": 5.17, "LDA": 5.18, "HSE06": 4.43}, "Hill_bulk_and_shear_moduli_GPa": {"r²SCAN+rVV10": [207, 88]}, "gap_eV": {"r²SCAN+rVV10": 4.4, "r²SCAN": 4.41, "PBEsol": 3.9, "LDA": 3.89, "HSE06": 5.6}, "lattice_constants_A": {"r²SCAN+rVV10": [5.145, 5.136, 5.147], "r²SCAN": [5.16, 5.149, 5.161], "PBEsol": [5.135, 5.126, 5.136], "LDA": [5.089, 5.082, 5.09], "HSE06": [5.153, 5.143, 5.152]}, "share_of_Hf_and_Zr_with_eight_bonds_of_those_that_vacancies_allow": {"r²SCAN+rVV10": 0.55, "r²SCAN": 0.49, "PBEsol": 0.55, "LDA": 0.62, "HSE06": 0.49}, "note": "In r²SCAN+rVV10 it's nearer to the cubic phase than to the tetragonal one.", "what_explains_them_in_r²SCAN+rVV10": {"volume_per_cation_site_A3": 34.0, "density_g_per_cm3": 8.296, "by_element": {"Tb": {"coordination": 7.3, "bond_A": 2.343, "bader_charge_e": 2.22, "mean_born_charge_e": 4.01, "shift_against_O_pm_per_MV_per_cm": 0.77}, "Hf": {"coordination": 6.8, "bond_A": 2.136, "bader_charge_e": 2.73, "mean_born_charge_e": 5.25, "shift_against_O_pm_per_MV_per_cm": 0.94}, "Zr": {"coordination": 6.8, "bond_A": 2.156, "bader_charge_e": 2.69, "mean_born_charge_e": 5.34, "shift_against_O_pm_per_MV_per_cm": 0.85}, "O": {"coordination": 3.5, "bond_A": 2.17, "bader_charge_e": -1.37, "mean_born_charge_e": -2.65}}, "largest_shear_stress_that_the_held_shape_leaves_GPa": 0.6, "anions'_mean_tetragonal_shift_along_a_b_c_A": [0.08, 0.01, 0.07], "vacancies'_and_guest_anions'_sites": [{"what": "anion vacancy", "bonded_sites": ["Hf", "Hf", "Zr", "Zr"], "nearest_dopant_A": 4.3, "nearest_vacancy_A": 5.8}, {"what": "anion vacancy", "bonded_sites": ["Hf", "Hf", "Tb", "Zr"], "nearest_dopant_A": 2.2, "nearest_vacancy_A": 5.8}, {"what": "anion vacancy", "bonded_sites": ["Hf", "Tb", "Zr", "Zr"], "nearest_dopant_A": 2.2, "nearest_vacancy_A": 5.8}], "effective_polar_frequency_per_cm": 252, "ions'_part_of_the_permittivity_33": {"linear": 22.2, "between fields of ±1 MV/cm": 22.3}}}, "monoclinic (P2₁/c)": {"mean_static_permittivity": {"r²SCAN+rVV10": 17.8, "r²SCAN": 18.3, "PBEsol": 18.7, "LDA": 17.7, "HSE06": 17.7}, "static_permittivity's_principal_values": {"r²SCAN+rVV10": [15.7, 18.4, 19.3], "r²SCAN": [16.1, 18.9, 19.9], "PBEsol": [16.5, 19.3, 20.4], "LDA": [15.7, 18.2, 19.3], "HSE06": [15.7, 18.2, 19.1]}, "mean_optical_permittivity": {"r²SCAN+rVV10": 4.54, "r²SCAN": 4.51, "PBEsol": 4.91, "LDA": 4.93, "HSE06": 4.22}, "Hill_bulk_and_shear_moduli_GPa": {"r²SCAN+rVV10": [180, 84]}, "gap_eV": {"r²SCAN+rVV10": 4.13, "r²SCAN": 4.17, "PBEsol": 3.68, "LDA": 3.63, "HSE06": 5.32}, "lattice_constants_A": {"r²SCAN+rVV10": [5.333, 5.194, 5.225], "r²SCAN": [5.356, 5.212, 5.235], "PBEsol": [5.329, 5.191, 5.219], "LDA": [5.277, 5.147, 5.179], "HSE06": [5.355, 5.215, 5.226]}, "what_explains_them_in_r²SCAN+rVV10": {"angles_deg": [90.0, 90.0, 98.4], "volume_per_cation_site_A3": 35.79, "density_g_per_cm3": 7.881, "by_element": {"Tb": {"coordination": 6.6, "bond_A": 2.3, "bader_charge_e": 2.2, "mean_born_charge_e": 3.93, "shift_against_O_pm_per_MV_per_cm": 0.59}, "Hf": {"coordination": 6.6, "bond_A": 2.127, "bader_charge_e": 2.72, "mean_born_charge_e": 5.13, "shift_against_O_pm_per_MV_per_cm": 0.55}, "Zr": {"coordination": 6.2, "bond_A": 2.122, "bader_charge_e": 2.66, "mean_born_charge_e": 5.12, "shift_against_O_pm_per_MV_per_cm": 0.55}, "O": {"coordination": 3.3, "bond_A": 2.146, "bader_charge_e": -1.36, "mean_born_charge_e": -2.57}}, "largest_shear_stress_that_the_held_shape_leaves_GPa": 0.9, "vacancies'_and_guest_anions'_sites": [{"what": "anion vacancy", "bonded_sites": ["Hf", "Tb", "Tb"], "nearest_dopant_A": 2.0, "nearest_vacancy_A": 5.5}, {"what": "anion vacancy", "bonded_sites": ["Zr", "Zr", "Zr"], "nearest_dopant_A": 3.8, "nearest_vacancy_A": 5.2}, {"what": "anion vacancy", "bonded_sites": ["Hf", "Zr", "Zr"], "nearest_dopant_A": 3.6, "nearest_vacancy_A": 5.2}], "effective_polar_frequency_per_cm": 333, "ions'_part_of_the_permittivity_33": {"linear": 13.8, "between fields of ±1 MV/cm": 13.8}}}}, "changes": {"from": "Hf0.5Zr0.5O2, stress-free", "the polar phase's mean static permittivity": {"r²SCAN+rVV10": 3.4, "r²SCAN": 1.8, "PBEsol": 3.0, "HSE06": 1.6, "methods_agree_on_the_sign": "yes"}, "the polar phase's e33, in C/m²": {"r²SCAN+rVV10": 1.24, "r²SCAN": 1.0, "PBEsol": 1.13, "HSE06": 1.03, "methods_agree_on_the_sign": "yes"}, "the polar phase's d33 with its plane clamped, in pm/V": {"r²SCAN+rVV10": 3.36, "r²SCAN": 2.61, "PBEsol": 3.17, "HSE06": 2.57, "methods_agree_on_the_sign": "yes"}, "the tetragonal phase's mean static permittivity": {"r²SCAN+rVV10": -30.6, "r²SCAN": -46.2, "PBEsol": -32.3, "LDA": -17.6, "HSE06": -33.9, "methods_agree_on_the_sign": "yes"}, "the monoclinic phase's mean static permittivity": {"r²SCAN+rVV10": -0.7, "r²SCAN": -0.5, "PBEsol": -0.7, "LDA": -0.8, "HSE06": -0.4, "methods_agree_on_the_sign": "yes"}}, "r²SCAN+rVV10_structure_of_the_polar_phase": {"cell_A": [[10.492, 0.0, 0.0], [0.0, 10.272, 0.0], [0.0, 0.0, 10.288]], "fractional_positions": {"Tb": "0.9891 0.9952 0.9997; 0.7687 0.4906 0.7463; 0.5012 0.7567 0.7378; 0.4927 0.4962 0.5026; 0.5078 0.2519 0.2467; 0.2689 0.4892 0.7584", "Hf": "0.9840 0.9925 0.4991; 0.0141 0.7545 0.2662; 0.9876 0.4717 0.4936; 0.0176 0.2523 0.7490; 0.7324 0.7714 0.4940; 0.7308 0.2509 0.5059; 0.5153 0.7575 0.2437; 0.4866 0.4869 0.0063; 0.5146 0.2580 0.7550; 0.2650 0.9916 0.2483; 0.2287 0.7581 0.0025; 0.2486 0.7674 0.4943; 0.2388 0.2581 0.0037", "Zr": "0.0013 0.7624 0.7567; 0.0034 0.4906 0.9942; 0.0151 0.2538 0.2436; 0.7614 0.9966 0.7427; 0.7651 0.9966 0.2518; 0.7409 0.7704 0.0034; 0.7546 0.4809 0.2679; 0.7367 0.2636 0.9976; 0.4846 0.9904 0.9954; 0.4852 0.9995 0.4977; 0.2618 0.9913 0.7490; 0.2588 0.4950 0.2496; 0.2382 0.2580 0.4988", "O": "0.8609 0.8585 0.8638; 0.8801 0.8548 0.6172; 0.8671 0.8600 0.3728; 0.8779 0.8364 0.1286; 0.8464 0.6115 0.9283; 0.9071 0.6001 0.3530; 0.8825 0.3486 0.8771; 0.8825 0.3490 0.6173; 0.8664 0.3500 0.3774; 0.8857 0.3923 0.1295; 0.9284 0.0903 0.8061; 0.8189 0.0862 0.5669; 0.9373 0.0888 0.3258; 0.8200 0.1084 0.0916; 0.6227 0.8766 0.8778; 0.6332 0.8963 0.6143; 0.6137 0.8815 0.3741; 0.6323 0.8989 0.1275; 0.6517 0.6373 0.6172; 0.6637 0.6460 0.3438; 0.5978 0.6482 0.0797; 0.6181 0.3907 0.8817; 0.6337 0.3730 0.6311; 0.6280 0.3839 0.3791; 0.6396 0.3948 0.1255; 0.6834 0.1569 0.8231; 0.5681 0.1516 0.5810; 0.6796 0.1410 0.3407; 0.5705 0.1553 0.0549; 0.3532 0.8527 0.8753; 0.3793 0.8733 0.6140; 0.3646 0.8487 0.3648; 0.3871 0.8537 0.1196; 0.4501 0.5826 0.8405; 0.3358 0.6250 0.5948; 0.4167 0.6023 0.3108; 0.3197 0.5973 0.0688; 0.3777 0.3409 0.8839; 0.3819 0.3461 0.6279; 0.3552 0.3674 0.3763; 0.3747 0.3658 0.1239; 0.4329 0.0795 0.8159; 0.3131 0.0920 0.5706; 0.4252 0.0764 0.3262; 0.3199 0.0902 0.0764; 0.1194 0.8847 0.8701; 0.1262 0.8585 0.6251; 0.1190 0.8939 0.3779; 0.1366 0.8772 0.1337; 0.1261 0.6361 0.8621; 0.9496 0.6025 0.6427; 0.1544 0.6394 0.3742; 0.0671 0.6390 0.1157; 0.1185 0.3779 0.8773; 0.1298 0.3897 0.6147; 0.1105 0.3858 0.3659; 0.1381 0.3928 0.1211; 0.1801 0.1510 0.8288; 0.0718 0.1468 0.5781; 0.1829 0.1561 0.3196; 0.0740 0.1685 0.0773"}}, "notes_on_the_results": {"doubts": ["In every method the polar cell lies 31 to 33% of the way from the pure phase to the antipolar phase, so its piezoelectric constants can be far from an undistorted one's.", "Of two searches for the stress-free polar phase, before any neutral vacancy was added, the less distorted cell was kept, which lay 33% of the way to another phase or variant. The other, at 38%, was 23 meV per formula unit lower in r²SCAN+rVV10.", "In every method the tetragonal cell has distorted with the cell's own period, and only 49 to 62% of the Hf and Zr that could have eight bonds keep them. That can halve its permittivity."]}, "run_times": ["one phase's search with PET-MAD, and its r²SCAN+rVV10 relaxations in our DFT code, 6 runs (93 atoms): 1,486 to 7,292 s each on 8 vCPUs (Intel Xeon).", "r²SCAN+rVV10 relaxations and responses to fields and strains, for 3 phases, in our DFT code (93 atoms): 5,343 s on 16 vCPUs (AMD EPYC 9755).", "the phases relaxed again in r²SCAN, in our DFT code, with steps from PET-MAD (93 atoms): 310 s on 8 vCPUs (Intel Xeon).", "r²SCAN relaxations and responses to fields and strains, for 3 phases, in our DFT code (93 atoms): 2,713 s on 16 vCPUs (AMD EPYC 9755).", "the phases relaxed again in PBEsol, in our DFT code, with steps from PET-MAD (93 atoms): 356 s on 8 vCPUs (Intel Xeon).", "PBEsol relaxations and responses to fields and strains, for 3 phases, in our DFT code (93 atoms): 1,953 s on 16 vCPUs (AMD EPYC 9755).", "the phases relaxed again in LDA, in our DFT code, with steps from PET-MAD (93 atoms): 419 s on 8 vCPUs (Intel Xeon).", "LDA relaxations and responses to fields and strains, for 2 phases, in our DFT code (93 atoms): 1,085 s on 16 vCPUs (Intel Xeon Platinum 8488C).", "HSE06 relaxations and responses to fields and strains, for 3 phases, in our DFT code (93 atoms): 472 s on one H100."]}